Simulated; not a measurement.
{"step": "Al(CH3)3* + RuCl4* → Al(CH3)3Cl* + RuCl3*", "face": "Ru(0001)", "about": "Part of a network of reactions for the thermal atomic layer deposition of Ru on itself. The slab was cut from the crystal at rev-vdW-DF2's lattice (a = 2.711, c = 4.276 Å), and is 6.4 Å thick, with its lowest 50% of atoms held. In rev-vdW-DF2's tests of this slab with Cl, CO and an adatom, a finer k-mesh than the energies' moved an energy of adsorption by up to 0.01 eV (0.5%), a wider cell (where the site was the same) by 0.01 eV (0.6%), and more held layers by 0.07 eV (3.3%), where the percentages are of those energies' mean size.", "method": "Plane-wave PAW DFT in our DFT code. rev-vdW-DF2 made the structures and vibrations, from starts that learned potentials proposed, and r²SCAN+rVV10, optB88-vdW and RPBE are single points on those structures. optB88-vdW is close kin to rev-vdW-DF2, so their agreement shows little, and RPBE has no dispersion, so it binds large fragments too weakly. A star marks what is adsorbed. Each fragment is alone in its cell on a clean face, where a film that grows is crowded and rough. Energies are electronic, with no zero-point energy unless they say so. The slab is Ru100, with its lowest 50 atoms held, in a cell of 1.59 nm² by 25 Å, with a dipole correction. Its k-mesh is 2×2 shifted for structures and 3×3 shifted for energies, which are extrapolated from a Gaussian smearing of 0.2 eV. Each energy had a search for lower electronic states. rev-vdW-DF2's also tested for a magnet, and the other methods have spin only where it found one. Wavenumbers are with the slab held still, so by the reduced mass the stretch of a bond to one of its atoms is too low, by up to about half where that atom is much the lighter. Reactants and products are each at their lowest found, and apart, from runs that aren't among those timed here. For a metal complex that any cycle doses, a whole silane, H2, O2, O3 and N2O, that is only among the forms in which it lands from the gas. Atoms count as bonded within 1.22 times the sum of their covalent radii plus 0.1 Å, and hollows of different stacking aren't told apart.", "search": "The learned potential PET-MAD began 18 scans and 40 guesses with the bonds half made, and refined the lowest, which it also tried at 24 other places. Another learned potential climbed from 32 copies of the lowest tops. DFT tried 1 of the lowest paths, and a lower one may exist. Moves between sites and conformers are taken to be faster than the step. One calculator jumped between all these structures, which is the likely cause of any warning on its trajectory's energy.", "known_errors": ["Against 15 barriers of small molecules on Ru, Rh, Ir and NiAl, derived from measurements (three are those of functionals that match molecular beams, one of them RPBE), the mean absolute error was 0.41 eV (46% of the mean size) in rev-vdW-DF2, 0.50 (55%) in r²SCAN+rVV10, 0.35 (39%) in optB88-vdW and 0.16 (18%) in RPBE. On average rev-vdW-DF2 put the 7 from the gas 0.56 eV (77%) too low, the 5 splittings on the surface 0.29 eV (31%) too low and the 3 recombinations 0.28 eV (22%) too high. In rev-vdW-DF2, 29 differences between them of over 0.2 eV (0.87 on average) were 58% off, and 86% had the right sign. So rev-vdW-DF2 missed our pass mark (0.2 eV and 25%, with differences under 50% off and 85% right in sign). RPBE met it. Trends between faces are barely tested. No measured case had a halogen, a precursor or a large ligand, or was on Mo or a silicide.", "In all 26 whole reactions that were checked against tabulated enthalpies (of metal halides, carbonyls and RuO₄), all four methods put the way from the gaseous precursor to the film too far uphill, by a mean 1.6 to 1.9 eV a molecule (47% to 57% of the mean size). Their spread doesn't show this error, and how it's shared among the steps is unknown.", "A random 162 steps were searched again on PET-MAD alone, about three times as hard and from another seed. In rev-vdW-DF2 its top was over 0.1 eV lower (about 14% of a typical barrier) in 24, and that much higher in 11. Only 10 of the lower ones were converged saddles that lead to the products, and those were at most 0.5 eV lower.", "As a test of the program alone, VASP made r²SCAN+rVV10 single points on the same structures for 1099 steps of smaller fragments without spin. Its barriers differed from our DFT code's by a mean 0.004 eV (0.6% of their mean size), and by at most 0.03."], "outcome": "On the lowest proposed path DFT couldn't converge this step's saddle, so the barrier is only an estimate, which may be too high or too low. The top is no stationary point: DFT relaxed it with its reacting coordinates held where PET-MAD's path was highest, and with springs on any other bond within the adsorbate that was about to part. ", "reaction_energy_eV": {"rev-vdW-DF2": -0.34, "r²SCAN+rVV10": -0.16, "optB88-vdW": -0.29, "RPBE": -0.44, "range": "0.28 eV, 91% of their mean size (0.18 eV without RPBE)", "signs": "agree"}, "in_rev-vdW-DF2": {"apart": {"Al(CH3)3*": "Al to 3 Ru; C to 1 Ru (×3)", "RuCl4*": "Ru to 3 Ru; Cl to 1 Ru (×2); Cl to 2 Ru (×2)", "Al(CH3)3Cl*": "Al to 3 Ru; C to 2 Ru (×2); H to 1 Ru (×2); Cl to 1 Ru", "RuCl3*": "Ru to 3 Ru; Cl to 1 Ru (×2); Cl to 2 Ru"}, "at_the_top": {"bonds_to_the_slab_Å": {"Al1–Ru(s)": [2.47, 2.66, 2.66], "C2–Ru(s)": [2.19, 2.47], "H3–Ru(s)": [1.92], "C6–Ru(s)": [2.36], "Ru14–Ru(s)": [2.46, 2.6, 2.79], "Cl15–Ru(s)": [2.45, 2.56], "Cl16–Ru(s)": [2.45], "Cl17–Ru(s)": [2.42, 2.52, 2.58], "Cl18–Ru(s)": [2.46]}, "own_bonds_Å": {"Al1–C2": 2.42, "C2–H3": 1.17, "Al1–C6": 2.12, "Al1–C10": 1.96, "Ru14–Cl15": 2.47, "Ru14–Cl16": 2.47, "Ru14–Cl18": 2.38}, "bader_charge_e": -0.89, "bader_charges_e": {"Al1": 2.09, "C2": -0.41, "C6": -0.64, "C10": -0.7, "Ru14": 0.48, "Cl15": -0.45, "Cl16": -0.47, "Cl17": -0.47, "Cl18": -0.46}, "work_function_eV": {"clean": 5.29, "with_it": 4.8}, "d_band_centre_of_the_bonded_atoms_when_clean_eV": -1.46, "moment_of_the_cell_μB": 0.73, "largest_move_of_a_slab_atom_Å": 0.11, "wavenumbers_cm-1": "63i 64 65 66 79 89 103 123 125 136 139 141 149 160 168 173 175 180 189 195 213 220 228 238 249 291 315 392 408 449 632 648 658 669 674 810 1157 1183 1257 1316 1358 1367 1399 1405 1457 2269 2848 2870 2914 2932 2953 2972 3004 3013", "structure_Å": "Al1 0.00 0.00 2.09; C2 -0.69 -2.32 1.95; H3 -1.28 -3.33 1.88; H4 0.16 -2.63 2.57; H5 -1.42 -1.80 2.61; C6 -1.74 1.15 2.44; H7 -1.17 1.84 3.08; H8 -2.62 1.73 2.12; H9 -2.17 0.34 3.06; C10 0.83 -0.23 3.85; H11 1.11 0.74 4.29; H12 0.16 -0.73 4.56; H13 1.74 -0.83 3.77; Ru14 3.81 4.44 2.04; Cl15 4.87 2.21 2.14; Cl16 6.05 5.43 2.39; Cl17 1.43 2.63 1.96; Cl18 1.99 5.93 2.41; Ru(s) -0.06 -1.40 0.05; Ru(s) -1.44 1.02 0.10; Ru(s) 1.34 1.02 0.02; Ru(s) -1.40 -3.65 -0.01; Ru(s) 2.63 3.37 -0.01; Ru(s) 5.40 3.34 0.02; Ru(s) 4.02 5.76 -0.02; Ru(s) 4.07 0.99 0.04; Ru(s) 6.74 5.72 0.06; Ru(s) -0.07 3.39 0.01; Ru(s) 1.30 5.77 0.05"}}, "notes": ["Whatever has over nine atoms other than H, or touched its own image, is in a wider cell than the rest. Each energy is taken against its own cell's clean slab."], "notes_on_the_results": {"doubts": ["Al(CH3)3Cl* is 1.31 eV higher in rev-vdW-DF2 in the lowest pose found with no bond past the usual limit."]}, "run_times": ["a search for a fragment's poses with the learned potential PET-MAD (113 atoms): 1,029 s on 16 vCPUs (AMD EPYC).", "a search for a step's saddles with the learned potential PET-MAD (118 atoms): 1,129 s on 16 vCPUs (Intel Xeon).", "rev-vdW-DF2 search for a saddle and its ends in our DFT code, with the learned potential PET-MAD choosing the steps (118 atoms): 10,195 s on 16 vCPUs (Intel Xeon).", "rev-vdW-DF2 relaxation of a slab in our DFT code (100 atoms): 82 s on 16 vCPUs (AMD EPYC).", "rev-vdW-DF2 single point on a slab in our DFT code, with a search for lower electronic states, 2 runs (100 atoms): 47 to 779 s each on 16 vCPUs (AMD EPYC).", "r²SCAN+rVV10 single point on a slab in our DFT code, with a search for lower electronic states (100 atoms): 266 s on 16 vCPUs (AMD EPYC).", "optB88-vdW single point on a slab in our DFT code, with a search for lower electronic states (100 atoms): 78 s on 16 vCPUs (AMD EPYC).", "RPBE single point on a slab in our DFT code, with a search for lower electronic states (100 atoms): 54 s on 16 vCPUs (AMD EPYC).", "searches for saddles and their ends with a learned potential, and not DFT (118 atoms): 21 s on one shared H100.", "rev-vdW-DF2 single point on a slab in our DFT code, with a search for lower electronic states (118 atoms): 534 s on 32 vCPUs (AMD EPYC).", "r²SCAN+rVV10 single point on a slab in our DFT code, with a search for lower electronic states (118 atoms): 2,184 s on 32 vCPUs (Intel Xeon).", "optB88-vdW single point on a slab in our DFT code, with a search for lower electronic states (118 atoms): 455 s on 32 vCPUs (AMD EPYC).", "RPBE single point on a slab in our DFT code, with a search for lower electronic states (118 atoms): 510 s on 32 vCPUs (Intel Xeon).", "rev-vdW-DF2 force constants of an adsorbate by finite differences in our DFT code, 3 runs (118 atoms): 2,363 to 3,135 s each on 16 vCPUs (AMD EPYC, Intel Xeon)."]}